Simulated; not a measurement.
{"formula": "BaCaMgAsP", "space_group": "Cmc2_1", "property": "Seebeck coefficient against doping and temperature", "of": {"carriers": "electrons"}, "method": {"name": "Boltzmann equation at a constant relaxation time, on HSE06's bands with spin–orbit coupling, as our own script fitted them to its levels and r²SCAN's", "program": "The DFT code and BoltzTraP2 26.3.1", "known_error": "In our only tests with gaps over 1 eV in r²SCAN, on three oxides and TiCoSb, whose gaps reach 2.2 eV, it fell short of all 14 measured coefficients, typically by a third. Our checks add no k-points between the lines that a note describes, so a value can occasionally be off by several times what they show, above all where many bands cross near an edge, as in a supercell."}, "notes": ["Each mass is that of one parabolic band with as many electrons and the same conductivity or Seebeck coefficient.", "While one sign of carrier conducts, the coefficient depends on how the relaxation time changes with energy, and not on its length. The second set of values has scattering in proportion to the density of states, which in doped crystals missed measurements by more, nearly always falling short, and sometimes had the wrong sign.", "Doping only moves the Fermi level in the static crystal's bands, which is crude at 10²¹ per cm³. Phonon drag and polarons are left out, and whether the crystal can be so doped or so heated isn't calculated."], "caution": "Some of these results are doubtful; see the notes after them.", "values": {"net_doping_per_cm3": [1e+18, 1e+19, 1e+20, 1e+21], "seebeck_coefficient_microvolt_per_K": {"300 K": [-393, -203, -65, -29], "600 K": [-486, -291, -123, -55], "900 K": [-548, -352, -174, -81]}, "seebeck_coefficient_with_scattering_by_density_of_states_microvolt_per_K": {"300 K": [-345, -159, -33, 1], "600 K": [-430, -236, -70, 13], "900 K": [-480, -284, -102, 10]}, "seebeck_coefficient_by_axis_microvolt_per_K": {"a": {"300 K": [-393, -203, -66, -26], "600 K": [-487, -292, -126, -51], "900 K": [-550, -354, -177, -74]}, "b": {"300 K": [-393, -203, -61, null], "600 K": [-478, -283, -104, null], "900 K": [-522, -325, -136, null]}, "c": {"300 K": [-391, -201, -65, -47], "600 K": [-486, -291, -125, -80], "900 K": [-555, -360, -188, -115]}}, "conductivity_over_relaxation_time_1e18_per_ohm_m_s": {"300 K": [0.079, 0.78, 7.0, 40], "600 K": [0.073, 0.73, 6.6, 39], "900 K": [0.066, 0.66, 6.0, 38]}, "conductivity_over_relaxation_time_by_axis_1e18_per_ohm_m_s": {"a": {"300 K": [0.17, 1.7, 15, 90], "600 K": [0.16, 1.5, 14, 87], "900 K": [0.14, 1.4, 13, 83]}, "b": {"300 K": [0.031, 0.3, 2.7, null], "600 K": [0.028, 0.27, 2.4, null], "900 K": [0.023, 0.23, 2.0, null]}, "c": {"300 K": [0.04, 0.39, 3.5, 27], "600 K": [0.037, 0.36, 3.3, 26], "900 K": [0.034, 0.33, 3.1, 26]}}, "undoped_seebeck_coefficient_microvolt_per_K": {"600 K": -244, "900 K": -203}, "undoped_seebeck_coefficient_with_scattering_by_density_of_states_microvolt_per_K": {"600 K": -546, "900 K": -431}, "undoped_seebeck_coefficient_by_axis_microvolt_per_K": {"a": {"600 K": -893, "900 K": -638}, "b": {"600 K": -458, "900 K": -370}, "c": {"600 K": 652, "900 K": 438}}, "undoped_conductivity_over_relaxation_time_1e18_per_ohm_m_s": {"600 K": 1.5e-05, "900 K": 0.0017}, "undoped_conductivity_over_relaxation_time_by_axis_1e18_per_ohm_m_s": {"a": {"600 K": 2.2e-05, "900 K": 0.0027}, "b": {"600 K": 4.9e-06, "900 K": 0.00053}, "c": {"600 K": 1.7e-05, "900 K": 0.002}}, "undoped_carriers_of_each_sign_per_cm3": {"600 K": 120000000000000.0, "900 K": 1.6e+16}, "fermi_level_above_the_conduction_band_bottom_eV": {"300 K": [-0.05, 0.02, 0.16, 0.49], "600 K": [-0.16, -0.04, 0.14, 0.48], "900 K": [-0.3, -0.12, 0.1, 0.46]}, "conductivity_mass_in_electron_masses": {"300 K": [0.35, 0.36, 0.4, 0.7], "600 K": [0.38, 0.39, 0.43, 0.72], "900 K": [0.43, 0.43, 0.47, 0.75]}, "seebeck_mass_in_electron_masses": {"300 K": [0.46, 0.46, 0.48, 0.98], "600 K": [0.47, 0.47, 0.5, 0.93], "900 K": [0.51, 0.51, 0.55, 0.94]}, "highest_power_factor_over_relaxation_time_1e10_W_per_m_K2_s": {"300 K": 3.6, "600 K": 12, "900 K": 25}, "doping_at_that_power_factor_per_cm3": {"300 K": 3e+19, "600 K": 1e+21, "900 K": 1e+21}, "seebeck_coefficient_at_that_power_factor_microvolt_per_K": {"300 K": -137, "600 K": -55, "900 K": -81}, "with_a_coefficient_of_at_least_100_microvolt_per_K": {"highest_power_factor_over_relaxation_time_1e10_W_per_m_K2_s": {"600 K": 10, "900 K": 22}, "doping_at_that_power_factor_per_cm3": {"600 K": 9e+19, "900 K": 5e+20}, "seebeck_coefficient_at_that_power_factor_microvolt_per_K": {"600 K": -130, "900 K": -100}}, "gap_of_these_bands_eV": 1.29}, "structure": {"cell": {"a": 4.394, "b": 17.381, "c": 7.118}, "sites": [["Ba", "4a", 0, 0.2018, 0], ["Ca", "4a", 0, 0.0287, 0.309], ["Mg", "4a", 0, 0.4066, 0.1412], ["As", "4a", 0, 0.4443, 0.5171], ["P", "4a", 0, 0.1613, 0.5511]], "relaxed_in": "r²SCAN+rVV10", "starting_structure": "a calculated one from the Open Quantum Materials Database"}, "ground_state": {"method": "r²SCAN+rVV10", "program": "dft", "energy_above_hull_meV_per_atom": 4, "magnetic_order": "none"}, "notes_on_the_results": {"notes": ["The bands are r²SCAN's, corrected by a fit to HSE06's own levels at 42 k-points. Near the edges the fit misses a point that is left out of it by about 3 meV, on average.", "The bands have a gap of 1.29 eV, against a gap of 1.04 eV in r²SCAN with spin–orbit coupling.", "Within 0.3 eV of their bottom, the conduction bands have minima at the zone-boundary point k = (0, 1, 0) (one valley). Here k is in the reciprocal axes of the conventional cell. Valleys with a barrier of under 15 meV between them count as one. Where two bands cross, the interpolation can make the crossing look like a valley.", "The sums count the calculated bands' states within 1.2 eV of the band edges, with BoltzTraP2's limit on the Fermi function's argument (fd._FD_XMAX) set to 60. For the second set, our script finds the mean squared velocity at each energy in bins of 0.005 meV, on up to eight randomly shifted k-meshes.", "BoltzTraP2 interpolated the bands from 335 k-points that symmetry leaves distinct, and misses further points near the edges by about 1 meV. The crystal's lattice planes lie up to 8.7 Å apart, so each k-point near a band edge was put on a line of 12 across the zone, at right angles to those planes. As a check, the sums were repeated with lines of half as many, and with a Fourier series that is smoother from one line to the next, each time with other random shifts. That changes the given tables of Seebeck coefficients and conductivities by 1% or less, with a coefficient's size taken as at least 86 μV/K and at most 500. Any that it changes by over 5%, or doesn't give, is null, as is an axis's coefficient wherever its conductivity is. So is any mass or power factor that rests on one, or itself changes by over 10%, or whose best doping isn't settled.", "The undoped values hang on the gap, and the coefficient above all on the assumption that electrons and holes have the same relaxation time. At 600 and 900 K they hold only for a perfect crystal, since a real one's defects can outnumber so few carriers. At 300 K so few carriers cross the gap that they aren't given.", "The values without an axis are for grains of all orientations side by side. It can conduct under 5% as well along b as it does at best, so the coefficient there is of little use, and a few carriers of the other sign can set it.", "The highest power factor is sought among the dopings of 10¹⁷ to 10²¹ per cm³ that give the coefficient the carriers' own sign, and leave the Fermi level within 0.5 eV of the gap. At 600 and 900 K it is still rising at one of those limits. At 600 and 900 K its coefficient is under 100 μV/K in size, so the carriers' own conduction of heat would leave a poor thermoelectric.", "The remaining notes are on the crystal's structure and ground state.", "At its size, the gap in r²SCAN+rVV10 is typically 20 to 40% too narrow, by our tests, and can be under half the real one."]}, "run_times": {"this_property": ["r²SCAN single point, 2 runs (10 atoms): 15 s (40 k-points) and 27 s (162 k-points) on 4 vCPUs (AMD EPYC).", "r²SCAN single point with band energies, 2 runs (10 atoms, 40 k-points): 12 s (bands at 8 k-points) and 29 s (bands at 63 k-points) on 4 vCPUs (AMD EPYC).", "r²SCAN+SOC single point with band energies, 6 runs (10 atoms, 40 k-points): from 11 s (bands at 4 k-points) to 44 s (bands at 86 k-points) on 16 vCPUs (AMD EPYC), summing to 2.7 min.", "Gaussian-process model of a hybrid's correction to the bands, 3 runs: 2 s each on 4 vCPUs (AMD EPYC), summing to 6 s.", "HSE06+SOC single point with band energies, 3 runs (10 atoms, 36 k-points, light settings): from 2.2 min (bands at 9 k-points) to 3.4 min (bands at 12 k-points) on 16 vCPUs (AMD EPYC), summing to 8.1 min.", "r²SCAN+SOC single point with band energies, 2 runs (10 atoms, 40 k-points): 81 s (bands at 72 k-points) and 86 s (bands at 71 k-points) on 16 vCPUs (Intel Xeon).", "BoltzTraP2, band interpolation and Boltzmann transport, 3 runs (10 atoms, 16 bands): from 13 s (246 irreducible k-points) to 20 s (335 irreducible k-points) on 4 vCPUs (AMD EPYC), summing to 51 s.", "BoltzTraP2, band interpolation and search for valleys (10 atoms, 16 bands, 198 irreducible k-points): 4 s on 4 vCPUs (AMD EPYC).", "Together these used 3.8 vCPU-hours."]}}